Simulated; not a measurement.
{"formula": "KHgPdF6", "space_group": "C2", "property": "electric field gradients and quadrupole couplings", "method": {"name": "r²SCAN", "program": "dft", "known_error": "These runs use the DFT code's usual PAW data, as the ground state did."}, "notes": ["The gradients are for atoms at rest. Vzz is the tensor's principal value of largest size. A coupling is the size of eQVzz/h, for the isotope's tabulated quadrupole moment Q (Stone, IAEA, INDC(NDS)-0833, 2021). A site's number counts its element's sites in the structure's order.", "Spin–orbit coupling is left out, which can move the gradients at and beside Hg. In our tests it moved some heavy elements' by next to nothing, and Bi's in Bi₂Se₃ by over half.", "We haven't compared a gradient at Hg with measurement, so the known error doesn't cover it.", "The gradients are those of the magnetic state, whose order, uneven filling of the orbitals or slight distortion can give a site a gradient or an asymmetry that the structure's symmetry forbids. Where it makes a site's atoms differ, the largest is given. An NQR line leaves out the hyperfine field of that order, which would split it.", "The remaining notes are on the crystal's structure and ground state.", "r²SCAN can choose the wrong magnetic order, or give one to a crystal that really has none."], "caution": "Some of these results are doubtful; see the notes after them.", "values": {"sites": {"K": {"Vzz_1e21_V_per_m2": 0.76, "asymmetry": 0.98, "isotope": "39K", "quadrupole_coupling_size_MHz": 1.1, "highest_NQR_line_MHz": 0.634}, "Hg": {"Vzz_1e21_V_per_m2": 19.9, "asymmetry": 0.32, "Vzz_axis": "at 77° to its shortest bond (to F)", "isotope": "201Hg", "quadrupole_coupling_size_MHz": 186, "highest_NQR_line_MHz": 94.4}, "Pd": {"Vzz_1e21_V_per_m2": null}, "F1": {"Vzz_1e21_V_per_m2": 15.0, "asymmetry": 0.59}, "F2": {"Vzz_1e21_V_per_m2": 15.8, "asymmetry": 0.48}, "F3": {"Vzz_1e21_V_per_m2": -9.25, "asymmetry": 0.72}}}, "structure": {"cell": {"a": 6.085, "b": 9.732, "c": 5.4, "beta": 91.84}, "sites": [["K", "2a", 0, 0, 0], ["Hg", "2b", 0, 0.6773, 0.5], ["Pd", "2b", 0, 0.3311, 0.5], ["F", "4c", 0.1413, 0.4793, 0.6939], ["F", "4c", 0.1521, 0.1887, 0.6965], ["F", "4c", 0.2086, 0.8198, 0.7264]], "relaxed_in": "r²SCAN", "starting_structure": "a calculated one from the Alexandria database"}, "ground_state": {"method": "r²SCAN", "program": "dft", "energy_above_hull_meV_per_atom": 68, "magnetic_order": "ferromagnetic", "kind_of_order_is_decided_in_this_method": false}, "notes_on_the_results": {"notes": ["In 10²¹ V/m², Vzz comes out as −14.8 (asymmetry 0.00) at Pd. That isn't given as a value, since it's what is left of large parts that cancel, on which our codes have disagreed.", "Where the asymmetry is near 1, Vzz's sign and axis say little.", "The remaining notes are on the crystal's structure and ground state.", "The magnetic order is undecided, since the lowest states are too close to rank with confidence.", "Without a U, the gap in r²SCAN of a compound with moments on an open d shell can be several times too narrow."]}, "run_times": {"this_property": ["r²SCAN single point with electric field gradients (9 atoms, 240 k-points, spin-polarised): 2.3 min on 4 vCPUs (Intel Xeon)."]}}